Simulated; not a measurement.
{"formula": "Pd3ZnSb", "space_group": "P2_1/m", "property": "Mössbauer parameters", "of": {"nucleus": "121Sb"}, "method": {"name": "r²SCAN", "program": "dft", "known_error": "In our tests its isomer shifts missed 16 measured ones by 0.5 mm/s on average, and its quadrupole couplings missed 83 measured ones of various elements, three of them Sb's, by 10% in the median."}, "notes": ["The parameters are for atoms at rest. Velocities are for the γ ray of 37.13 keV. The coupling is eQVzz, for the ground level's tabulated quadrupole moment Q of −543 mb (Stone, IAEA, INDC(NDS)-0833, 2021).", "The isomer shift is against InSb, from the density at the nucleus by a straight line that is fitted to the measured shifts of 16 sites. In our tests that line put InSb itself at +0.47 mm/s, and not at zero. How well it ranks similar crystals hasn't been tested.", "Spin–orbit coupling is left out, which can move the gradients at and beside Sb. In our tests it moved some heavy elements' by next to nothing, and Bi's in Bi₂Se₃ by over half."], "structure": {"cell": {"a": 5.399, "b": 4.346, "c": 7.262, "beta": 110.04}, "sites": [["Pd", "2e", -0.0027, 0.25, 0.2767], ["Pd", "2e", 0.3981, 0.25, 0.092], ["Pd", "2e", 0.6792, 0.25, 0.523], ["Zn", "2e", 0.8796, 0.25, 0.9007], ["Sb", "2e", 0.2991, 0.25, 0.6947]], "relaxed_in": "r²SCAN", "starting_structure": "a calculated one from the Alexandria database"}, "values": {"sites": {"Sb": {"isomer_shift_mm_per_s": 1.0, "quadrupole_coupling_mm_per_s": -4.53, "Vzz_1e21_V_per_m2": 10.3, "asymmetry": 0.67, "Vzz_axis": "towards a neighbouring Zn"}}}, "ground_state": {"method": "r²SCAN", "program": "dft", "energy_above_hull_meV_per_atom": 77, "magnetic_order": "none"}, "notes_on_the_results": {"notes": ["By Löwdin's projections, Sb's valence shell holds 1.62 s and 3.46 p electrons, of which the p orbital along the axis of Vzz holds 1.13 electrons, and the two across it 1.17 each on average. These counts move charge from anions to cations, so they compare only between sites with like neighbours, and to about 0.03 electron. In our tests an imbalance of under 0.2 electron followed the gradient poorly. In a few test crystals an s electron was worth about −19 mm/s of shift, and a p electron +1."]}, "run_times": {"this_property": ["r²SCAN single point with electric field gradients, 2 runs (10 atoms): 42 s (1,134 k-points) and 93 s (2,520 k-points) on 16 vCPUs (Intel Xeon).", "r²SCAN single point (10 atoms, 560 k-points): 27 s on 16 vCPUs (Intel Xeon).", "Together these used 43 vCPU-minutes."]}}